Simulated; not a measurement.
{"formula": "ScAsO4", "space_group": "I4_1/amd", "property": "electronic permittivity and Born charges", "method": {"name": "HSE06 perturbation theory, with the ions held, on the structure from r²SCAN", "program": "dft", "known_error": "In our tests of HSE06 on 19 crystals without moments, the electronic permittivity was typically 2% from the measured one, and at worst 35% too low."}, "notes": ["The indices and the reflectance, at normal incidence, hold well below the gap and above the vibrations, and the polarisability is by Clausius and Mossotti's relation. A single permittivity is a mean over directions, and the single index and the reflectance follow from the mean electronic permittivity. The principal indices are listed lowest first, and the birefringence is their spread.", "Tensors have x along a and y in the plane of a and b, and a Born tensor is that of the atom at its site's listed position, with a row for each direction of the field.", "The structure's stability wasn't tested in HSE06.", "The remaining notes are on the crystal's structure and ground state.", "The gap in r²SCAN is typically 20 to 30% too narrow, by our tests."], "values": {"electronic_permittivity": 3.57, "refractive_index": 1.89, "principal_refractive_indices": [1.845, 1.845, 1.979], "birefringence": 0.135, "reflectance_below_the_gap": 0.095, "electronic_polarisability_Å3_per_formula_unit": 7.63, "electronic_permittivity_tensor": [[3.4, 0, 0], [0, 3.4, 0], [0, 0, 3.92]], "born_charges_e": [{"site": "Sc", "mean": 4.12, "tensor": [[4.11, 0, 0], [0, 4.11, 0], [0, 0, 4.13]]}, {"site": "As", "mean": 3.74, "tensor": [[3.46, 0, 0], [0, 3.46, 0], [0, 0, 4.31]]}, {"site": "O", "mean": -1.96, "tensor": [[-1.11, 0, 0], [0, -2.68, -0.5], [0, -0.39, -2.11]]}]}, "structure": {"origin_choice": 2, "cell": {"a": 6.726, "c": 6.119}, "sites": [["Sc", "4a", 0, 0.75, 0.125], ["As", "4b", 0, 0.25, 0.375], ["O", "16h", 0, 0.0632, 0.1917]], "relaxed_in": "r²SCAN", "starting_structure": "a calculated one from the Materials Project"}, "ground_state": {"method": "r²SCAN", "program": "dft", "energy_above_hull_meV_per_atom": 0, "magnetic_order": "none"}, "run_times": {"this_property": ["HSE06 single point (12 atoms, 3×3×3 k-mesh): 8 s on 16 vCPUs (AMD EPYC).", "HSE06 DFPT permittivity and Born charges with their ground state (12 atoms, 3×3×3 k-mesh): 56 s on 16 vCPUs (AMD EPYC).", "Together these used 17 vCPU-minutes."]}}